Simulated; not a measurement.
{"formula": "La3CuZn2", "space_group": "Cmmm", "property": "relaxed structure and formation energy", "method": {"name": "r²SCAN", "program": "dft", "known_error": "On alloys and other crystals with few anions or none in our tests, it missed measured formation enthalpies by 0.05 eV per atom and volumes by 1.5% on average. Its competing phases and elements may have used any of our builds. Put on one zero, their energies agreed within 0.13 meV per atom in nine of ten, but about one magnetic run in fifty ended in another state."}, "notes": ["A learned potential took the relaxation's first steps, and DFT finished it. No distortion of lower symmetry was looked for, except any that an order of spins or orbitals brings, so the crystal may be unstable against one.", "The hull is built from a list of measured and predicted phases of these elements, in the same method. Most of those were relaxed by a learned potential and then loosely by DFT, which in a few left the potential's cell as it was.", "In our tests the cohesive energies of 22 transition metals missed by 0.4 eV per atom on average, and a compound carries its elements' errors in proportion.", "The states at the Fermi level are averaged over about 0.1 eV.", "A label such as La1 counts that element's sites, in the structure's order.", "The formation energy is relative to double hcp La, fcc Cu and hcp Zn."], "values": {"formation_energy_eV_per_atom": -0.254, "energy_above_hull_meV_per_atom": 19, "cohesive_energy_eV_per_atom": 3.36, "band_gap_eV": 0.0, "states_at_fermi_level_per_eV_per_atom": 0.89, "unenhanced_sommerfeld_coefficient_mJ_per_K2_per_mol_of_atoms": 2.09, "density_g_per_cm3": 6.6, "volume_Å3_per_atom": 25.64, "magnetic_order": "none", "dimensions_of_bonding": 3, "is_polar": false, "nearest_neighbours_Å": {"La–Cu": 3.13, "La–Zn": 3.19}, "neighbours": {"La1": "4 Cu at 3.22 Å, 4 Zn at 3.33 Å and 6 La (4 at 3.64 and 2 at 3.72 Å)", "La2": "2 Cu at 3.13 Å, 6 Zn (2 at 3.19 and 4 at 3.23 Å) and 6 La (2 at 3.64, 2 at 3.72 and 2 at 3.87 Å)", "Cu": "8 La (4 at 3.13 and 4 at 3.22 Å) [cube]", "Zn": "8 La (2 at 3.19, 4 at 3.23 and 2 at 3.33 Å)"}, "shortest_distances_of_other_pairs_Å": {"Zn–Zn": 3.52, "Cu–Cu": 3.72, "Cu–Zn": 3.82}, "lowest_mixture_of_other_formulas": [{"formula": "LaZn", "space_group": "Pm-3m", "share_of_atoms": 0.5, "formation_energy_eV_per_atom": -0.329, "structure_is_from": "the Materials Project"}, {"formula": "LaCu2", "space_group": "P6/mmm", "share_of_atoms": 0.25, "formation_energy_eV_per_atom": -0.195, "structure_is_from": "the Materials Project"}, {"formula": "La2Zn", "space_group": "I4/mmm", "share_of_atoms": 0.25, "formation_energy_eV_per_atom": -0.242, "structure_is_by_analogy": true}], "energy_above_that_mixture_meV_per_atom": 19}, "structure": {"cell": {"a": 5.262, "b": 15.736, "c": 3.716}, "sites": [["La", "2a", 0, 0, 0], ["La", "4i", 0, 0.3402, 0], ["Cu", "2c", 0.5, 0, 0.5], ["Zn", "4j", 0, 0.1756, 0.5]], "relaxed_in": "r²SCAN", "before_relaxation": {"source": "a calculated one from the Alexandria database", "space_group": "Cmmm", "cell": {"a": 5.276, "b": 15.783, "c": 3.738}, "sites": [["La", "2a", 0, 0, 0], ["La", "4i", 0, 0.3395, 0], ["Cu", "2c", 0.5, 0, 0.5], ["Zn", "4j", 0, 0.1742, 0.5]]}}, "notes_on_the_results": {"notes": ["Another structure of this formula, one from Alexandria in space group P4/mmm, lies 2 meV per atom above the crystal, which counts as a tie, and has nearly the same volume.", "No lower state came from starting with parallel or opposed spins. The relaxation ended with a net 0.14 μB in its cell of 6 atoms, which counts as only a trace, so the final run had no spin."]}, "run_times": {"relaxation_and_ground_state": ["The learned potential PET-MAD, first guess at the structure, which DFT may not use (6 atoms): 15 s on 4 vCPUs (Intel Xeon).", "r²SCAN single point, 10 runs (6 atoms): from 10 s (288 k-points, light settings) to 55 s (288 k-points, spin-polarised, light settings) on 4 vCPUs (Intel Xeon), summing to 4.7 min.", "r²SCAN single point, 8 runs (12 atoms, 144 k-points, spin-polarised, light settings): 11 to 19 s each on 16 vCPUs (AMD EPYC), summing to 1.8 min.", "r²SCAN relaxation, 2 runs (6 atoms, 240 k-points, spin-polarised, 5 steps): 15 to 18 s each on 16 vCPUs (AMD EPYC).", "r²SCAN single point with band energies (6 atoms, 288 k-points, bands at 236 k-points): 8 s on 16 vCPUs (AMD EPYC).", "Together these used 59 vCPU-minutes."]}}